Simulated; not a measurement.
{"formula": "Hf4MoAu3", "space_group": "P4/mmm", "property": "magnetic ground state among collinear orders", "method": {"name": "r²SCAN", "program": "dft", "known_error": "On metals with no moment on V to Ni or in an f shell in our tests, it told rightly whether a magnet has a net moment or is an antiferromagnet in 4 of 7, gave moments to 7 of 18 that have no magnetic order, and made weak magnets' moments several times too large. Its competing phases and elements may have used any of our builds. Put on one zero, their energies agreed within 0.13 meV per atom in nine of ten, but about one magnetic run in fifty ended in another state."}, "notes": ["The moments are spins alone, and a site's is that within a sphere whose radius is about 0.4 of its atom's shortest bond.", "A label such as Hf2 counts that element's sites, in the structure's order.", "The values with spin–orbit coupling rest on a further run, with no atom moved and the spins started along c. All the others leave it out."], "caution": "Some of these results are doubtful; see the notes after them.", "structure": {"cell": {"a": 3.332, "c": 13.772}, "sites": [["Hf", "2g", 0, 0, 0.1143], ["Hf", "2g", 0, 0, 0.3715], ["Mo", "1c", 0.5, 0.5, 0], ["Au", "1d", 0.5, 0.5, 0.5], ["Au", "2h", 0.5, 0.5, 0.2428]], "relaxed_in": "r²SCAN", "starting_structure": "a calculated one from the Alexandria database"}, "values": {"magnetic_order": "antiferromagnetic", "kind_of_order_is_decided_in_this_method": true, "net_moment_μB_per_formula_unit": 0.0, "site_moments_μB": {"Hf2": [0.26, -0.26]}, "with_spin_orbit": {"sizes_of_spin_moments_μB": {"Hf": {"from": 0.0, "to": 0.24}}}, "without_it_on_the_same_k_points": {"sizes_of_spin_moments_μB": {"Hf": {"from": 0.0, "to": 0.26}}}, "list_of_orders": [{"order": "the ground state's order (spins opposed in all of the Hf2–Hf2 pairs at 3.54 Å and none at 10.23 Å)", "energy_meV_per_magnetic_atom": -5.7}, {"order": "spins opposed in all of the Hf2–Hf2 pairs at 3.54 Å and all at 10.23 Å", "energy_meV_per_magnetic_atom": -5.4}, {"order": "spins opposed in none of the Hf2–Hf2 pairs at 3.54 Å and all at 10.23 Å", "energy_meV_per_magnetic_atom": -0.7}, {"order": "parallel spins", "energy_meV_per_magnetic_atom": 0}]}, "ground_state": {"method": "r²SCAN", "program": "dft", "energy_above_hull_meV_per_atom": 81}, "notes_on_the_results": {"notes": ["By their coarse meshes of k-points, the list's energies can be several meV off.", "Spins are parallel out to 3.33 Å, and opposed in all of the Hf2–Hf2 pairs at 3.54 Å and in none at 4.71 Å. The spins form (001) layers 3.5 to 10.2 Å apart, two up and two down. DFT often gives a metal weak moments that the real one lacks, so this one's may not be real.", "This is the lowest state found from 13 collinear starts. The list's distances and energies, per magnetic atom, are from rougher runs with fewer k-points, on the structure relaxed from parallel spins. With the full k-points, and relaxed only where that promised a gain, this state lies 5.6 meV per magnetic atom below parallel spins. Relaxing this order promised next to no gain, so its structure is the one to which the parallel start relaxed. The list leaves out the state without moments, which lies at +16.2. The atoms that count as magnetic here are half of the Hf."]}}